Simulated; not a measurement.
{"formula": "Sr2RhPd3Sn4", "space_group": "P-4m2", "property": "Bader charges", "method": {"name": "r²SCAN, with Bader's analysis of the density", "program": "our DFT code", "known_error": "In our tests on over 100 crystals, our DFT code's and VASP's mean charges of an element differed by 0.01 e in the median, and by about 0.3 e at most, in perchlorates, where our DFT code's match a calculation with all the electrons."}, "notes": ["Sites are numbered by element in the order of the structure's list, and are given only where an element's atoms differ by 0.05 e or more.", "A Bader charge is not an oxidation state: in a salt it's usually smaller, and in an alloy it also counts how the atoms share the space.", "Our own script averages the atoms' charges, and gives any maximum of the density on a bond between two like atoms of a non-metal or metalloid to those atoms.", "Electrons between the atoms, as in an electride, count as an atom's unless the density has a maximum there.", "The values leave out spin–orbit coupling."], "values": {"mean_charges_e": {"Sr": 1.43, "Rh": -0.8, "Pd": -0.91, "Sn": 0.17}, "charges_of_unlike_sites_e": {"Pd1": -0.72, "Pd2": -1.0}, "mean_basin_volumes_Å3": {"Sr": 19.4, "Rh": 23.4, "Pd": 24.1, "Sn": 23.7}}, "structure": {"cell": {"a": 4.556, "c": 11.055}, "sites": [["Sr", "2g", 0, 0.5, 0.2462], ["Rh", "1a", 0, 0, 0], ["Pd", "1b", 0.5, 0.5, 0], ["Pd", "2g", 0, 0.5, 0.6354], ["Sn", "1c", 0.5, 0.5, 0.5], ["Sn", "1d", 0, 0, 0.5], ["Sn", "2g", 0, 0.5, 0.878]], "relaxed_in": "r²SCAN", "starting_structure": "a calculated one from the Alexandria database"}, "ground_state": {"method": "r²SCAN", "program": "our DFT code", "energy_above_hull_meV_per_atom": 8, "magnetic_order": "none"}, "run_times": {"this_property": ["Our DFT code, r²SCAN single point with Bader charges (10 atoms, 384 k-points): 52 s on 4 vCPUs (AMD EPYC)."]}}